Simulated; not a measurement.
{"formula": "Rb4Au2BiP", "space_group": "Amm2", "property": "relaxed structure and formation energy", "method": {"name": "r²SCAN+rVV10", "program": "our DFT code"}, "notes": ["A learned potential took the relaxation's first steps, and DFT finished it. No distortion of lower symmetry was looked for, except any that an order of spins or orbitals brings, so the crystal may be unstable against one.", "The values with spin–orbit coupling rest on a further run, with no atom moved. All the others leave it out. In our tests on six compounds, our DFT code and VASP differed by 0.01 eV per atom on average in the coupling's effect on the formation energy.", "The hull is built from a list of measured and predicted phases of these elements, in the same method. Most of those were relaxed by a learned potential and then loosely by DFT, which in a few left the potential's cell as it was.", "In our tests the cohesive energies of 22 transition metals missed by 0.4 eV per atom on average, and a compound carries its elements' errors in proportion.", "Without spin–orbit coupling, which lowers free atoms of Tl, Pb, Bi and Po, the cohesive energy is too high.", "A label such as Rb1 counts that element's sites, in the structure's order.", "The formation energy is relative to bcc Rb, fcc Au, rhombohedral Bi and black P (measured enthalpies usually start from red P or else from white P, which lies higher).", "Our list of phases has no other structure of this formula, so none was compared.", "With spin–orbit coupling a gap in r²SCAN+rVV10 is usually too narrow, so it needn't be nearer the real one than the gap without."], "caution": "Some of these results are doubtful; see the notes after them.", "structure": {"cell": {"a": 6.752, "b": 10.652, "c": 7.685}, "sites": [["Rb", "4d", 0, 0.1626, 0], ["Rb", "4e", 0.5, 0.1752, 0.328], ["Au", "4c", 0.2767, 0, 0.6936], ["Bi", "2a", 0, 0, 0.4313], ["P", "2b", 0.5, 0, 0.9335]], "relaxed_in": "r²SCAN+rVV10", "before_relaxation": {"source": "a calculated one from the Open Quantum Materials Database", "space_group": "Amm2", "cell": {"a": 7.028, "b": 10.889, "c": 7.771}, "sites": [["Rb", "4d", 0, 0.1645, 0], ["Rb", "4e", 0.5, 0.1769, 0.3217], ["Au", "4c", 0.276, 0, 0.6941], ["Bi", "2a", 0, 0, 0.4342], ["P", "2b", 0.5, 0, 0.9279]]}}, "values": {"formation_energy_eV_per_atom": -0.512, "energy_above_hull_meV_per_atom": 16, "cohesive_energy_eV_per_atom": 2.64, "band_gap_eV": 1.3, "gap_is_direct": true, "least_direct_gap_eV": 1.3, "density_g_per_cm3": 5.86, "volume_Å3_per_atom": 34.55, "magnetic_order": "none", "formation_energy_with_spin_orbit_eV_per_atom": -0.5, "band_gap_with_spin_orbit_eV": 1.15, "least_direct_gap_with_spin_orbit_eV": 1.15, "dimensions_of_bonding": 3, "is_polar": true, "nearest_neighbours_Å": {"Au–P": 2.38, "Au–Bi": 2.75, "Rb–Rb": 3.46, "Rb–P": 3.55}, "neighbours": {"Rb1": "7 Rb (1 at 3.46 and 6 at 4.02 to 4.27 Å), 4 Au (2 at 3.47 and 2 at 4.32 Å), 2 Bi at 3.63 and 3.74 Å and 2 P at 3.83 Å", "Rb2": "2 P at 3.55 and 3.56 Å, 4 Au (2 at 3.69 and 2 at 3.91 Å), 7 Rb at 3.73 to 4.22 Å and 2 Bi at 3.94 Å", "Au": "1 P at 2.38 Å, 1 Bi at 2.75 Å, 1 Au at 3.02 Å and 8 Rb at 3.47 to 4.32 Å [1 more Au at 3.74 Å]", "Bi": "2 Au at 2.75 Å (86° apart) and 8 Rb (2 at 3.63, 2 at 3.74 and 4 at 3.94 Å) [2 more Rb at 4.70 Å]", "P": "2 Au at 2.38 Å (79° apart) and 8 Rb (2 at 3.55, 2 at 3.56 and 4 at 3.83 Å)"}, "lowest_mixture_of_other_formulas": [{"formula": "Rb5AuBi2", "space_group": "C2/c", "share_of_atoms": 0.5, "formation_energy_eV_per_atom": -0.506, "structure_is_by_analogy": true}, {"formula": "Rb3Au3P2", "space_group": "R-3m", "share_of_atoms": 0.5, "formation_energy_eV_per_atom": -0.55, "structure_is_by_analogy": true}], "energy_above_that_mixture_meV_per_atom": 16}, "notes_on_the_results": {"notes": ["No moments survive from a start with parallel spins.", "The band gap is direct, at Γ.", "Spin–orbit coupling narrows the gap in r²SCAN+rVV10 little, if at all. In our tests on such compounds of Pb, Bi or Po, that gap was typically 20 to 30% narrower than HSE06's, which may itself be too wide."], "on_the_method": {"known_error": "On compounds with a large volume per atom in our tests, it missed measured formation enthalpies by 0.06 eV per atom and volumes by 1.7% on average. Its competing phases and elements may have used any of our builds. Put on one zero, their energies agreed within 0.13 meV per atom in nine of ten, but about one magnetic run in fifty ended in another state."}}, "run_times": {"relaxation_and_ground_state": ["The learned potential PET-MAD, first guess at the structure, which DFT may not use (8 atoms): 12 s on 4 vCPUs (AMD EPYC).", "Our DFT code, r²SCAN+rVV10 single point, 3 runs (8 atoms): from 12 s (3×3×3 k-mesh) to 27 s (144 k-points) on 4 vCPUs (Intel Xeon), summing to 58 s.", "Our DFT code, r²SCAN+rVV10 relaxation (8 atoms, 36 k-points, 7 steps): 38 s on 4 vCPUs (Intel Xeon).", "Our DFT code, r²SCAN+rVV10 single point with band energies, 2 runs (8 atoms, 36 k-points): 20 s (bands at 19 k-points) and 27 s (bands at 53 k-points) on 4 vCPUs (Intel Xeon).", "Our DFT code, r²SCAN+rVV10+SOC single point with band energies, 2 runs (8 atoms, 3×3×3 k-mesh): 5 s (with a search for the band edges over many further k-points) and 18 s (bands at 8 k-points) on 16 vCPUs.", "Together these used 16 vCPU-minutes."]}}